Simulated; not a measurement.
{"formula": "V4Mn2Fe3", "space_group": "P-3m1", "property": "magnetocrystalline anisotropy and orbital moments", "method": {"name": "r²SCAN with spin–orbit coupling, in the projected form, by second variation, summed by tetrahedra", "program": "dft", "known_error": "On 20 ferromagnetic metals in our tests, given their measured structures and orders, it had the measured easy direction for 16 and the anisotropy constant within a factor of two for 10, but another order can reverse its sign. r²SCAN has no unique form for spins that can tilt. On 60 random magnets with small cells, in the DFT code but with smearing, older PAW data and coarser k-meshes, the spin–orbit part in its multicollinear form, which we trust less, differed from the projected form's by a median of 21%, and had the other sign for 6. In the projected form, second variation came within 10% of self-consistent runs for 56 of the 58 of those that had both."}, "notes": ["The anisotropy field is 2K/M, the magnetic hardness is √(K/μ₀M²), and the bound on the energy product is for a coercivity as large as that field.", "The anisotropy is for 0 K, and includes the dipolar energy. We haven't tested the orbital moments against measurements.", "The remaining notes are on the crystal's structure and ground state.", "r²SCAN puts the magnetic metals Cr, Fe and Co too low in energy beside many of their compounds, so one that has been made can seem unstable, most of all where that element is among its competing phases.", "r²SCAN can give a metal moments that are too large, or that the real one lacks, and can choose the wrong order.", "r²SCAN's large moments on V made several metals' volumes over 5% too large in our tests."], "structure": {"cell": {"a": 4.141, "c": 7.808}, "sites": [["V", "2c", 0, 0, 0.3336], ["V", "2d", "1/3", "2/3", 0.1112], ["Mn", "2d", "1/3", "2/3", 0.7779], ["Fe", "1a", 0, 0, 0], ["Fe", "2d", "1/3", "2/3", 0.4417]], "relaxed_in": "r²SCAN", "starting_structure": "a calculated one from the Alexandria database"}, "values": {"anisotropy_constant_MJ_per_m3": 0.52, "anisotropy_energy_meV_per_magnetic_atom": 0.042, "easy_axis": "c", "direction_is_clear_of_the_k_point_error": true, "anisotropy_field_T": 2.6, "magnetic_hardness_parameter": 1.62, "bound_on_the_energy_product_kJ_per_m3": 49, "spin_magnetisation_T": 0.5, "orbital_moments_μB": {"spins along c": {"V1": -0.026, "V2": -0.027, "Mn": 0.012, "Fe1": 0.041, "Fe2": 0.048}, "spins along a": {"V1": -0.026, "V2": -0.025, "Mn": 0.013, "Fe1": 0.041, "Fe2": 0.046}}}, "ground_state": {"method": "r²SCAN", "program": "dft", "energy_above_hull_meV_per_atom": 40, "magnetic_order": "ferrimagnetic"}, "notes_on_the_results": {"notes": ["In the calculated order, spins are opposed in all of the Fe2–V1 pairs at 2.54 Å and in all of the Fe1–V2 pairs at 2.54 Å. An element's sites are numbered as they come in the structure. The real crystal's pattern can be another.", "Spin–orbit coupling is added to the collinear state by second variation. In r²SCAN the spin moments within atomic spheres are V1 −1.73, V2 −1.70, Mn 2.80, Fe1 2.66, Fe2 2.65 μB. The magnetic atoms are taken to be those of V1, V2, Mn, Fe1 and Fe2.", "The easy axis is c. Spins at right angles to it, along a, cost 0.042 meV per magnetic atom more, so K = 0.52 MJ/m³, to within about 0.01 from the k-points and how they are summed.", "In meV per magnetic atom, the energy along a less that along c is made of +0.0221 from spin–orbit coupling in second variation with smearing, +0.0020 from removing the smearing and +0.0177 from the dipolar fields between the atoms (without a sample's shape). Half the change in each element's spin–orbit energy is V +0.0000, Mn −0.0036, Fe +0.0255. That splits what two elements cause together equally between them, and would add up to the first part if second order were exact.", "Orbital moments are means over a site's atoms, projected on orthogonalised (Löwdin) atomic orbitals, in second variation, and positive where parallel to the atom's spin.", "The dipolar part is summed over the spin density of the run without spin–orbit coupling. It leaves out each atom's field on itself, taking an atom to be all the points that lie nearest to it. With touching spheres as the atoms, it would be +0.0186 meV per magnetic atom, in place of +0.0177.", "In its projected form, r²SCAN sees the spin density only along the direction that is being tested, so a tilt of the spins away from that direction has no exchange field.", "The finest k-mesh has 3,240 points. The directions' energies are summed on it by tetrahedra, which have no smearing but converge more slowly with the k-mesh. The density, the spin and orbital moments and the elements' shares have a Gaussian smearing of 0.1 eV. The PAW data and the cutoff, of 561 eV, are the defaults of the DFT code."]}, "run_times": {"this_property": ["r²SCAN single point (9 atoms, 405 k-points, spin-polarised): 20 s on 4 vCPUs (Intel Xeon).", "NumPy and SciPy, dipolar sum over the spin density: 4 s on 4 vCPUs (Intel Xeon).", "r²SCAN single point with force-theorem magnetic anisotropy, continued from the converged state (9 atoms, 405 k-points, 3,240-point k-mesh for the non-self-consistent bands, spin-polarised): 3.3 min on 4 vCPUs (Intel Xeon).", "Together these used 15 vCPU-minutes."]}}